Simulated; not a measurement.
{"formula": "C3H9BF3P", "space_group": "P2_1/m", "property": "lattice thermal conductivity", "of": {"temperature_K": 300}, "method": {"name": "the phonons' Boltzmann equation with three-phonon, four-phonon and isotope scattering, and wave-like tunnelling between branches, on forces from r²SCAN+rVV10", "program": "The DFT code, phono3py 4.13 and FourPhonon 1.3, with our own scripts for the force constants", "known_error": "In our tests near 300 K, some in PBEsol, crystals that were too anharmonic for this method or had imaginary modes came out at 0.3 to 4 times the measured value."}, "notes": ["An element's sites are numbered in the order in which the structure lists them.", "Wavevectors q are in the reciprocal axes of the conventional cell.", "The remaining notes are on the crystal's structure and ground state.", "In a crystal of molecules, the gap in r²SCAN+rVV10 was typically 35 to 45% narrower than by G₀W₀ in our tests."], "caution": "Some of these results are doubtful; see the notes after them.", "values": {"conductivity_W_per_m_K": null}, "structure": {"cell": {"a": 5.693, "b": 8.876, "c": 6.605, "beta": 114.44}, "sites": [["C", "2e", 0.2244, 0.25, 0.4212], ["C", "4f", 0.2618, 0.5878, 0.7409], ["H", "2e", 0.2278, 0.25, 0.5875], ["H", "4f", 0.1773, 0.4856, 0.7735], ["H", "4f", 0.2428, 0.5881, 0.5696], ["H", "4f", 0.3239, 0.1501, 0.401], ["H", "4f", 0.4657, 0.5921, 0.8536], ["B", "2e", 0.8937, 0.25, 0.9035], ["P", "2e", 0.898, 0.25, 0.2117], ["F", "2e", 0.1502, 0.25, 0.9278], ["F", "4f", 0.2322, 0.6204, 0.2079]], "relaxed_in": "r²SCAN+rVV10", "starting_structure": "a measured one from the Crystallography Open Database"}, "ground_state": {"method": "r²SCAN+rVV10", "program": "dft", "energy_above_hull_meV_per_atom": 0, "magnetic_order": "none"}, "notes_on_the_results": {"notes": ["The conductivity isn't settled, since the calculation gives its phonons a mean width of 36.9% of their frequencies, counting none as over 100%, which is too wide for the method, whose limit is 8%. That width may be the method's error, since the crystal has stiff bonds, with phonons up to 3149 cm⁻¹, and where such bonds swing, as in a molecular ion, this method can overstate four-phonon scattering. Without four-phonon scattering, whose calculated rates are unsure once they are so high, the mean width would be 4.8%. The fitted force constants give no imaginary phonon.", "Much of the heat would pass by tunnelling between modes, which this method overestimates in a crystal of weakly bound layers, chains or molecules. The solution itself came to 2.65 W/(m K), as a mean over directions. That and the figures below may be far off, and count as no values. In our tests, crystals that were too anharmonic mostly came out at 0.4 to 0.9 times their measured conductivities, but CuI at 4 times. The force constants were fitted to the forces in 70 randomly displaced supercells, with Born charges found by perturbation theory with r²SCAN.", "By direction, the solution came to 2.54 W/(m K) along a, 2.76 along b and 2.71 along c, and its principal values are 2.49, 2.71 and 2.76. The lowest lies 5° from the normal to b and c. The lowest isn't settled, since much of it is tunnelling between modes, which this method overestimates across weakly bound layers or chains. The middle principal value, 2.71, may be too high, since 93% of it is tunnelling between modes, which this method overestimates across weakly bound chains or molecules.", "The heat capacity is 2.01 MJ/(m³ K). In displacements as large as classical thermal motion's, the cubic forces are 14% of the harmonic ones. The strongest bonds set that figure, which says little of a loosely held atom. Over all the modes, most of which carry little heat, the phonons' widths are on average 36.9% of their frequencies, and would be 4.8% without four-phonon scattering. Four-phonon collisions make 37% of the scattering of those that carry the heat.", "Half of the heat is carried by phonons below 41 cm⁻¹, and nine tenths below 98, in a spectrum that reaches 3149 and whose widest gap runs from 1485 to 3038. Half is carried by free paths of over 2.7 nm, in modes that hold 0.62% of the heat capacity. Half is carried by phonons that are faster than 2.0 km/s, and half by those that live longer than 1.3 ps. These medians follow whichever modes still carry the heat, so more scattering can raise them.", "By frequency, in steps of 25 cm⁻¹ from zero, the shares of the heat are 12, 55, 15, 8, 2, 1, 2, 0 and 0%, with 5% above 225. By branch, counted from the lowest at each wavevector, the first 6 carry 22, 28, 19, 5, 3 and 4%, and the other 96 together 18%.", "These are the 8 modes with the largest shares of the heat on this mesh of 175 wavevectors, each with its number of equivalent wavevectors, its frequency, speed and lifetime, and their joint share: branch 3 at q = (0, 0, 1/5), ×2, 47 cm⁻¹, 4.0 km/s, 2.9 ps, 9.5%; branch 3 at q = (0, 1/5, 0), ×2, 27 cm⁻¹, 3.3 km/s, 3.5 ps, 5.5%; branch 1 at q = (1/7, 1/5, 0), ×4, 25 cm⁻¹, 2.1 km/s, 3.7 ps, 5.0%; branch 2 at q = (0, 1/5, 0), ×2, 18 cm⁻¹, 2.4 km/s, 4.8 ps, 4.0%; branch 1 at q = (1/7, 0, −1/5), ×2, 23 cm⁻¹, 2.2 km/s, 3.7 ps, 3.8%; branch 2 at q = (0, 1/5, 1/5), ×4, 31 cm⁻¹, 2.3 km/s, 1.5 ps, 2.6%; branch 2 at q = (0, 0, 1/5), ×2, 26 cm⁻¹, 2.4 km/s, 2.0 ps, 2.4%; branch 2 at q = (1/7, 1/5, −1/5), ×4, 28 cm⁻¹, 1.9 km/s, 1.9 ps, 2.4%. The modes nearest Γ also stand for the longer waves that the mesh misses, so their shares, and those of the lowest frequencies, depend on the mesh. The four-phonon rates are sampled at random, so the lifetime and share of a mode that is scattered mostly that way can be far off.", "It would be 9% higher without four-phonon scattering, the same with one isotope of each element, and the same by relaxation times. Tunnelling between modes gives 94% of it, or 2.5 W/(m K), which is left out of the shares of the heat above. In grains of 100 nm, whose walls scatter every phonon, it is 2.65 W/(m K), or 100% as much. That includes 2.5 W/(m K) of tunnelling, which was calculated again with the walls' scattering added to the modes' widths. Of the heat in those grains, tunnelling aside, half is carried below 43 cm⁻¹ and nine tenths below 100, and the lowest three branches carry 68%. Tunnelling isn't calculated again for the mean values without four-phonon scattering and with one isotope of each element, but is held at 2.5 W/(m K).", "By the fitted force constants, the lowest optical mode at Γ is 46 cm⁻¹, with 84% of its kinetic energy on F (82% on F2); and the lowest mode of the waves that double the cell, at q = (1/2, 0, 1/2), is 30 cm⁻¹, moving the atoms mostly along b, with 56% of its kinetic energy on F (55% on F2), 18% on C (10% on C1) and 13% on P. Under 40 cm⁻¹ the fit can be off by tens of cm⁻¹, and can hide a weak instability. A mode can be low because its atoms are heavy, so these shares needn't show which atom is held most loosely.", "At 300 K its phonons are strongly damped. Heat then also shifts their frequencies, which is left out, and can change the value by a third or more. The widths and the four-phonon share may be too high, and the conductivity too low, since the crystal has stiff bonds, with phonons up to 3149 cm⁻¹, and where such bonds swing, as in a molecular ion, this method can overstate four-phonon scattering. Hydrogen's zero-point motion is large, and its effect on the force constants is left out. In our test, r²SCAN gave LiH 1.5 times its measured conductivity, and NaH 3 times a pressed pellet's.", "In its harmonic spectrum, by frozen waves, a mode at Γ or on the zone's boundary is too soft, beside the calculation's noise, to be sure of its frequency or that it's real.", "The remaining notes are on the crystal's structure and ground state.", "Its volume ends 7% smaller than in the measured structure from which it began. The calculation leaves out thermal and zero-point expansion."]}, "run_times": {"this_property": ["Drawing of randomly displaced supercells: 6 s on 4 vCPUs (Intel Xeon).", "r²SCAN+rVV10 single point, 74 runs: from 4 s (102 atoms, 4 k-points) to 25 s (170 atoms, 4 k-points) on 16 vCPUs (Intel Xeon), summing to 16 min.", "r²SCAN DFPT permittivity and Born charges with their ground state (34 atoms, 32 k-points, further k-points of its own for the field's response): 11 s on 16 vCPUs (Intel Xeon).", "phono3py and FourPhonon, phonon Boltzmann transport with three-phonon scattering and randomly sampled four-phonon processes, after a fit of force constants to given forces (34 atoms, 175 three-phonon q-points): 11 min on 16 vCPUs (AMD EPYC).", "Together these used 7.2 vCPU-hours."]}}